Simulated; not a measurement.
{"material": "amorphous SiO₂/largely crystalline HfO₂ with an oxide layer of 50% Sn and 50% Ti, at 10.9×10¹⁴ cations/cm²", "family": "thinner and thicker dipole layers between amorphous silica and largely crystalline hafnia", "design": {"dopant": "Ti", "codopant": "Sn", "share": 50, "cations": 12}, "added_cations_1e14_per_cm2": {"Sn": 5.44, "Ti": 5.44}, "method": "Learned potentials made this structure. NEP89 quenched the two films, and PET-MAD relaxed them, and then, with every mass set to 25 u, melted the middle of the stack at 5000 K, held it at 3200 K for 4.5 ps, cooled it to 1400 K in 9 ps and then to 100 K, and relaxed it. r²SCAN at 500 eV (PAW, Γ point, dipole correction) then relaxed it for up to 12 steps, towards 0.12 eV/Å. Atoms tagged 0 stayed where the potentials put them, and those tagged 2 moved as one body. The undoped stacks' and crystalline oxides' values were calculated beforehand in the DFT code, with the same PAW files. A threshold shift is the vacuum step of a blank, which is the same stack with a layer of HfO₂, less this stack's. The blank's layer has as many cations as this one. What HSE06 adds to the blank is taken from a blank with eight. No cell was tested for whether bonds still join the silica to the hafnia.", "check_against_measurements": "At this dose the method failed its check. With La, Al and Y, mean shifts from the blank were 0.37 V off, where predicting no shift gives 0.29, though the three came out in the measured order. From the stack with no layer, which wasn't the check's zero, they were 0.20 V off. The measured values were interpolated or scaled from other doses, and the other elements and quantities are unchecked at this one. No measured shift was compared for Sn. Measured with Ti alone, in other stacks: about +0.25 V for 1 nm of its oxide (Maeng et al., Applied Physics Letters 96, 082905, 2010).", "limits": "There is no silicon channel, gate metal or fixed charge, and the layer was put at the interface by hand. The potentials have no explicit long-range electrostatics. PET-MAD's energies favour large dipoles more than r²SCAN's do, so it probably exaggerates differences between layers. The slab's free faces can set its gap. The melt's height is fixed by an assumed volume for each oxide, which the added thickness mostly repeats.", "note": "This is one small glass. Its step scatters from glass to glass by 0.6 to 1.2 V, depending on the layer, so only the mean of many is a prediction. A state's shares are as the DFT code divides it among the atoms, and another division would give other shares.", "zero_of_the_shifts": "The blank only adds HfO₂ to HfO₂, which should shift nothing, yet its vacuum step lies 0.41 ± 0.05 V from that of the stack with no layer, for an unknown cause. So the zero of these shifts is unsure by about that much, and those from the blank were mostly more negative than the measured ones. This layer's mean shift is negative from the blank and positive from the stack with no layer, so the calculation doesn't show which way it moves a threshold.", "threshold_shift_of_all_cells_V": {"mean": -0.137, "standard_error": 0.065, "cells": 120, "mean_from_the_stack_with_no_layer": 0.294}, "r2SCAN": {"vacuum_step_hafnia_less_silica_eV": -1.68, "slab_gap_eV": 2.105, "highest_filled_state_shares": {"O": 0.95, "Si": 0.0, "Hf": 0.05, "Sn": 0.0, "Ti": 0.0}, "lowest_empty_state_shares": {"O": 0.49, "Si": 0.0, "Hf": 0.03, "Sn": 0.4, "Ti": 0.08}, "threshold_shift_V": 0.228, "largest_force_left_eV_per_angstrom": 0.419, "dopants": {"Sn": {"effective_coordination_number": 4.7, "oxygen_bond_angstrom": 2.0, "share_of_its_oxygens_on_Si": 0.27, "share_of_its_oxygens_on_Hf": 0.54}, "Ti": {"effective_coordination_number": 4.24, "oxygen_bond_angstrom": 1.859, "share_of_its_oxygens_on_Si": 0.23, "share_of_its_oxygens_on_Hf": 0.5}}, "Si_O_Si_bridges": 41, "oxygens_on_one_Si": 14, "O_O_bonds": 0}, "structure_from_the_learned_potentials": {"cell_angstrom": [10.5, 10.5, 30.0], "elements": "O Si O Si O O Si Si O Si O Si O O O O Si O O O O Si Si O O O Si O O O O O Si O O O O Si O O O O Si O O Si Si Si O O O Si O O Si O O O O O O Si Si O O O O O Si Si Si Si O O O O O Hf O Hf O Hf O O O O Hf O O O Hf O O O Hf Hf O O O O O Hf O O O Hf O O O O O Hf Hf Hf Hf Hf Hf O O Hf O O O O Hf Hf O Hf O O Hf O Hf O O O O Hf Hf Hf O O O O O O O O O Sn Ti O O O Sn O Sn O O Sn O O O Ti O O O O Sn O O Ti O Ti Ti O O O Ti Sn", "tags": "110001111000001110101000011001101010100010010100000011001001111111111100121211121111221212211211111221221222122112122122212212122222111122121211111111111111111111111111111111111111", "positions_angstrom": [[6.426, 9.054, 12.62], [6.754, 2.4, 11.042], [5.775, 4.204, 5.345], [0.482, 7.724, 5.988], [7.397, 4.171, 7.355], [2.646, 3.58, 9.702], [4.01, 0.968, 11.409], [2.973, 6.881, 11.764], [6.426, 3.711, 11.981], [7.151, 4.893, 5.908], [1.87, 5.605, 8.224], [2.647, 4.184, 8.234], [4.549, 8.046, 6.246], [10.038, 4.964, 7.22], [6.926, 2.652, 9.45], [7.611, 5.206, 9.9], [6.62, 6.468, 9.574], [0.224, 9.252, 5.444], [7.76, 7.59, 9.322], [6.677, 8.81, 7.359], [3.634, 0.1, 10.059], [1.114, 0.074, 5.896], [10.056, 5.0, 5.588], [2.691, 8.866, 8.149], [0.391, 0.531, 7.265], [4.039, 7.382, 12.886], [2.64, 3.809, 11.299], [0.072, 7.45, 7.564], [1.223, 1.496, 5.115], [10.206, 5.78, 9.714], [1.201, 3.896, 12.043], [8.544, 4.627, 5.084], [2.71, 9.293, 9.722], [0.797, 4.043, 5.108], [3.33, 2.421, 11.784], [3.434, 2.932, 5.4], [6.974, 10.0, 9.875], [5.918, 7.465, 6.877], [4.088, 4.281, 7.498], [10.306, 6.548, 5.106], [9.598, 9.598, 11.331], [8.363, 1.619, 7.45], [0.286, 5.98, 8.244], [9.348, 3.685, 11.165], [2.669, 10.062, 5.95], [6.416, 3.792, 13.621], [9.507, 0.617, 8.072], [7.537, 9.067, 8.705], [5.611, 6.534, 8.169], [2.092, 7.518, 5.936], [8.942, 9.605, 8.177], [4.738, 3.371, 6.302], [7.968, 1.586, 11.755], [9.854, 1.114, 9.544], [7.131, 2.637, 7.839], [1.788, 3.089, 7.362], [9.117, 6.152, 12.025], [5.706, 2.26, 7.072], [6.842, 6.506, 5.94], [2.546, 8.252, 17.984], [3.798, 10.448, 12.612], [10.392, 2.906, 12.169], [4.585, 5.019, 15.689], [5.913, 6.741, 11.019], [3.895, 6.471, 15.835], [3.087, 7.913, 10.506], [5.55, 1.347, 11.218], [1.253, 9.834, 10.131], [0.065, 0.236, 10.714], [9.034, 5.215, 10.699], [1.808, 2.898, 5.724], [3.081, 8.616, 6.584], [10.036, 10.282, 16.238], [1.928, 9.015, 24.912], [8.933, 2.757, 21.086], [5.428, 9.013, 24.908], [5.539, 0.174, 21.232], [6.464, 8.748, 15.99], [2.12, 8.803, 15.415], [3.678, 2.615, 24.474], [7.148, 5.448, 19.285], [3.003, 2.282, 17.032], [8.748, 10.364, 13.756], [1.8, 0.794, 17.849], [3.681, 4.085, 23.083], [7.18, 4.084, 23.092], [5.625, 9.449, 19.453], [1.936, 6.572, 24.856], [5.236, 7.872, 20.616], [0.177, 4.088, 23.095], [7.177, 2.611, 24.478], [3.743, 10.342, 19.422], [4.164, 2.518, 18.698], [8.927, 6.571, 24.863], [3.593, 6.504, 20.737], [0.215, 1.689, 20.756], [7.182, 2.982, 19.183], [10.416, 8.363, 19.196], [0.341, 5.177, 14.428], [1.931, 3.763, 24.904], [7.182, 1.358, 22.892], [1.761, 9.577, 19.291], [3.686, 6.613, 22.898], [0.17, 1.362, 22.897], [5.936, 4.964, 16.632], [5.43, 5.202, 23.38], [0.175, 9.333, 23.098], [7.181, 6.611, 22.901], [6.427, 2.279, 14.208], [3.676, 9.333, 23.091], [8.926, 3.762, 24.912], [10.401, 1.389, 17.465], [8.849, 4.197, 19.593], [3.679, 7.864, 24.485], [0.24, 6.832, 20.735], [0.178, 7.866, 24.492], [8.928, 5.203, 23.388], [1.778, 0.119, 21.163], [5.429, 1.319, 24.844], [7.178, 7.863, 24.488], [3.677, 1.358, 22.892], [8.894, 0.17, 21.308], [7.18, 9.33, 23.094], [5.429, 6.569, 24.858], [7.175, 1.591, 20.766], [0.176, 2.615, 24.482], [7.745, 4.548, 14.205], [5.429, 10.447, 23.375], [0.18, 6.614, 22.906], [8.926, 9.014, 24.916], [1.926, 10.45, 23.381], [5.425, 3.761, 24.905], [7.138, 6.792, 20.776], [5.247, 8.616, 17.567], [8.988, 2.353, 16.176], [8.916, 5.442, 21.259], [1.926, 1.323, 24.849], [8.926, 10.45, 23.382], [3.665, 1.53, 20.645], [1.931, 5.204, 23.382], [8.994, 7.998, 21.219], [8.924, 1.32, 24.855], [5.353, 2.699, 20.953], [5.478, 5.435, 21.303], [2.062, 7.913, 20.546], [3.534, 3.958, 16.184], [7.322, 0.171, 19.319], [10.016, 7.871, 14.247], [7.419, 8.269, 19.374], [10.227, 6.953, 17.289], [10.418, 9.66, 14.599], [8.032, 7.463, 16.687], [10.322, 0.257, 19.26], [1.981, 2.582, 20.664], [5.462, 4.097, 19.41], [1.195, 0.115, 13.865], [3.119, 10.249, 14.412], [1.001, 2.854, 16.367], [10.184, 5.762, 19.08], [7.774, 10.133, 11.737], [6.594, 7.13, 14.506], [7.099, 0.033, 16.094], [4.0, 5.402, 19.159], [10.202, 3.749, 15.365], [5.122, 4.662, 14.141], [3.656, 1.179, 15.624], [1.479, 7.006, 12.348], [1.843, 5.523, 21.295], [7.972, 1.295, 14.88], [4.665, 9.078, 15.134], [9.246, 4.957, 16.564], [10.493, 6.502, 13.216], [3.292, 5.294, 11.484], [3.491, 8.111, 16.471], [8.878, 9.348, 19.926], [0.435, 1.457, 11.706], [10.215, 2.811, 18.923], [9.873, 2.778, 13.718], [5.825, 7.399, 12.769], [7.549, 5.748, 15.787]]}, "structure_after_r2SCAN": {"cell_angstrom": [10.5, 10.5, 30.0], "elements": "O Si O Si O O Si Si O Si O Si O O O O Si O O O O Si Si O O O Si O O O O O Si O O O O Si O O O O Si O O Si Si Si O O O Si O O Si O O O O O O Si Si O O O O O Si Si Si Si O O O O O Hf O Hf O Hf O O O O Hf O O O Hf O O O Hf Hf O O O O O Hf O O O Hf O O O O O Hf Hf Hf Hf Hf Hf O O Hf O O O O Hf Hf O Hf O O Hf O Hf O O O O Hf Hf Hf O O O O O O O O O Sn Ti O O O Sn O Sn O O Sn O O O Ti O O O O Sn O O Ti O Ti Ti O O O Ti Sn", "tags": "110001111000001110101000011001101010100010010100000011001001111111111100121211121111221212211211111221221222122112122122212212122222111122121211111111111111111111111111111111111111", "positions_angstrom": [[6.188, 9.15, 12.542], [6.555, 2.359, 10.987], [5.775, 4.204, 5.345], [0.482, 7.724, 5.988], [7.397, 4.171, 7.355], [2.649, 3.564, 9.698], [3.846, 0.969, 11.404], [2.796, 6.898, 11.732], [6.074, 3.664, 11.853], [7.151, 4.893, 5.908], [1.87, 5.605, 8.224], [2.647, 4.184, 8.234], [4.549, 8.046, 6.246], [10.038, 4.964, 7.22], [6.83, 2.631, 9.432], [7.57, 5.203, 9.908], [6.601, 6.467, 9.543], [0.224, 9.252, 5.444], [7.741, 7.603, 9.358], [6.677, 8.81, 7.359], [3.432, 0.135, 10.056], [1.114, 0.074, 5.896], [10.056, 5.0, 5.588], [2.691, 8.866, 8.149], [0.391, 0.531, 7.265], [3.859, 7.445, 12.829], [2.611, 3.835, 11.28], [0.072, 7.45, 7.564], [1.223, 1.496, 5.115], [10.184, 5.809, 9.717], [1.17, 3.91, 12.015], [8.544, 4.627, 5.084], [2.572, 9.292, 9.698], [0.797, 4.043, 5.108], [3.317, 2.474, 11.811], [3.434, 2.932, 5.4], [6.942, 10.025, 9.839], [5.918, 7.465, 6.877], [4.088, 4.281, 7.498], [10.306, 6.548, 5.106], [9.481, 9.677, 11.475], [8.363, 1.619, 7.45], [0.286, 5.98, 8.244], [9.35, 3.638, 11.032], [2.669, 10.062, 5.95], [5.988, 3.683, 13.476], [9.507, 0.617, 8.072], [7.537, 9.067, 8.705], [5.611, 6.534, 8.169], [2.092, 7.518, 5.936], [8.942, 9.605, 8.177], [4.738, 3.371, 6.302], [7.794, 1.663, 11.776], [9.778, 1.098, 9.568], [7.131, 2.637, 7.839], [1.788, 3.089, 7.362], [9.048, 6.032, 12.055], [5.706, 2.26, 7.072], [6.842, 6.506, 5.94], [1.89, 8.057, 17.773], [3.479, 10.475, 12.6], [10.388, 2.901, 12.051], [4.15, 4.894, 15.545], [5.808, 6.752, 10.942], [3.412, 6.33, 15.654], [2.93, 7.91, 10.48], [5.424, 1.216, 11.2], [1.078, 9.724, 10.106], [-0.022, 0.209, 10.727], [9.014, 5.184, 10.658], [1.808, 2.898, 5.724], [3.081, 8.616, 6.584], [9.521, 10.14, 16.231], [1.242, 8.751, 24.823], [8.238, 2.491, 21.057], [4.742, 8.749, 24.819], [4.86, -0.072, 21.126], [5.873, 8.682, 15.919], [1.64, 8.683, 15.191], [2.993, 2.351, 24.385], [6.528, 5.244, 19.21], [2.494, 2.181, 16.988], [8.347, 10.38, 13.786], [1.226, 0.708, 17.829], [2.995, 3.821, 22.994], [6.494, 3.82, 23.003], [4.946, 9.219, 19.376], [1.251, 6.308, 24.767], [4.56, 7.642, 20.526], [-0.508, 3.824, 23.006], [6.492, 2.347, 24.389], [3.072, 10.096, 19.332], [3.508, 2.349, 18.726], [8.242, 6.307, 24.774], [2.914, 6.318, 20.647], [-0.433, 1.432, 20.705], [6.467, 2.763, 19.168], [9.711, 8.116, 18.741], [0.156, 5.16, 14.477], [1.246, 3.5, 24.815], [6.496, 1.095, 22.803], [1.146, 9.404, 19.112], [3.0, 6.349, 22.809], [-0.516, 1.098, 22.808], [5.52, 4.934, 16.451], [4.745, 4.938, 23.291], [-0.51, 9.069, 23.009], [6.495, 6.347, 22.812], [5.925, 2.18, 14.095], [2.991, 9.069, 23.002], [8.24, 3.498, 24.823], [9.878, 1.292, 17.374], [8.135, 3.894, 19.614], [2.994, 7.6, 24.396], [-0.385, 6.566, 20.722], [-0.508, 7.603, 24.402], [8.242, 4.939, 23.299], [1.102, -0.118, 21.035], [4.743, 1.055, 24.755], [6.492, 7.599, 24.399], [2.991, 1.094, 22.803], [8.204, -0.073, 21.195], [6.494, 9.067, 23.004], [4.744, 6.305, 24.768], [6.458, 1.347, 20.724], [-0.509, 2.351, 24.393], [7.362, 4.383, 14.053], [4.743, 10.183, 23.286], [-0.506, 6.35, 22.817], [8.24, 8.75, 24.827], [1.241, 10.186, 23.292], [4.74, 3.497, 24.816], [6.484, 6.578, 20.697], [4.627, 8.449, 17.455], [8.557, 2.339, 16.003], [8.246, 5.227, 21.185], [1.24, 1.059, 24.76], [8.24, 10.187, 23.292], [2.965, 1.296, 20.602], [1.245, 4.94, 23.293], [8.436, 7.805, 20.982], [8.238, 1.056, 24.766], [4.663, 2.461, 20.968], [4.806, 5.202, 21.19], [1.316, 7.693, 20.36], [3.174, 3.778, 16.079], [6.648, -0.047, 19.222], [9.659, 7.805, 14.292], [6.745, 8.045, 19.284], [9.092, 6.696, 17.559], [10.009, 9.634, 14.584], [7.456, 7.342, 16.665], [9.688, 0.007, 19.145], [1.292, 2.37, 20.656], [4.77, 3.898, 19.47], [0.765, 0.234, 13.99], [2.683, 10.206, 14.329], [0.544, 2.78, 16.346], [9.528, 5.47, 19.029], [7.615, 10.207, 11.72], [6.281, 7.163, 14.386], [6.57, -0.054, 16.108], [3.338, 5.218, 19.079], [9.905, 3.673, 15.175], [4.716, 4.573, 14.004], [3.198, 0.961, 15.724], [1.319, 7.008, 12.373], [1.175, 5.3, 21.189], [7.402, 1.206, 14.892], [4.184, 8.98, 15.027], [8.833, 5.105, 16.338], [10.342, 6.504, 13.264], [3.195, 5.342, 11.452], [2.922, 7.954, 16.314], [8.18, 9.228, 19.77], [0.47, 1.447, 11.654], [9.521, 2.584, 18.877], [9.815, 2.816, 13.58], [5.619, 7.484, 12.604], [7.057, 5.678, 15.498]]}, "run_times": ["melt and quench of 2 cells with the learned potential PET-MAD, 64 runs (180 atoms): 2,502 to 6,397 s each on 4 vCPUs (AMD EPYC, Intel Xeon).", "r²SCAN relaxation, 127 runs (180 atoms): 124 to 801 s each on 16 vCPUs (AMD EPYC, Intel Xeon).", "HSE06 single point, 4 runs (180 atoms): 538 to 1,555 s each on 16 vCPUs (AMD EPYC, Intel Xeon)."]}